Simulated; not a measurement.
{"formula": "CaAlSiH", "space_group": "P3m1", "property": "effective masses", "method": {"name": "r²SCAN without spin–orbit coupling or phonons, as the bare bands' conductivity masses, averaged over each edge's carriers at 300 K", "program": "The DFT code and BoltzTraP2 26.3.1", "known_error": "In our tests against HSE06 with spin–orbit coupling, r²SCAN's mean masses were 8% off for the electrons of 12 semiconductors and 13% off for the holes of nine, which were mostly too light."}, "notes": ["A carrier's mass is the harmonic mean over directions.", "The distance to the next band is the least at one k-point, among the states within 0.1 eV of the edge."], "values": {"electron_mass_mₑ": 0.35, "electron_masses_by_direction_mₑ": {"in the ab plane": 0.25, "along c": 1.5}, "electron_density_of_states_mass_mₑ": 1.5, "effective_density_of_conduction_states_at_300_K_per_cm3": 4.4e+19, "conduction_bottom_at": "M", "distance_to_the_next_conduction_band_eV": 1.32, "hole_mass_mₑ": 0.44, "hole_masses_by_direction_mₑ": {"in the ab plane": 0.42, "along c": 0.49}, "hole_density_of_states_mass_mₑ": 0.42, "effective_density_of_valence_states_at_300_K_per_cm3": 6.9e+18, "valence_top_at": "A", "distance_to_the_next_valence_band_eV": 0.3}, "structure": {"cell": {"a": 4.126, "c": 4.732}, "sites": [["Ca", "1a", 0, 0, 0], ["Al", "1b", "1/3", "2/3", 0.4578], ["Si", "1c", "2/3", "1/3", 0.5671], ["H", "1b", "1/3", "2/3", 0.0916]], "relaxed_in": "r²SCAN", "starting_structure": "a calculated one from the Materials Project"}, "ground_state": {"method": "r²SCAN", "program": "dft", "energy_above_hull_meV_per_atom": 5, "magnetic_order": "none"}, "notes_on_the_results": {"notes": ["The remaining notes are on the crystal's structure and ground state.", "At its size, the gap in r²SCAN is typically 20 to 40% too narrow, by our tests, and can be under half the real one."]}, "run_times": {"this_property": ["r²SCAN single point with band energies, 5 runs (4 atoms, 448 k-points): from 6 s (bands at 102 k-points) to 11 s (bands at 320 k-points) on 4 vCPUs (AMD EPYC), summing to 45 s.", "BoltzTraP2, band interpolation and Boltzmann transport (4 atoms, 4 bands, 570 irreducible k-points): 11 s on 4 vCPUs (AMD EPYC).", "Together these used 3.7 vCPU-minutes."]}}